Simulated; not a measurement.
{"series": "On surfaces of Al₂O₃ that end in a halide, a metal atom takes 3 I in exchange for the surface's halide", "what_changes": "the face or the site", "about": "These values are gathered from the members' own records, and the series may have further members that aren't given here. A pair of members is compared in the methods that have both. The methods disagree on it if two put it in opposite orders, each by more than any stated margin, and it's otherwise too close to tell if one is within that margin. Signs are counted likewise. A percentage is null where the mean size is within the margin. Agreement between methods doesn't show that they're right.", "quantities": [{"quantity": "the energy to take up the last ligand from its acid, in eV", "methods_and_checks": ["A model of a step in thermal atomic layer etching. Materials and reagents are varied systematically, so this pair needn't be a known or workable etch. Each value is the energy of its equation's right side less the left, so a large positive one is a very unfavourable step. What isn't in square brackets is a gas. Each gas is the one written molecule, though some would condense or form dimers, as those of Al and Ga do strongly. Plane-wave PAW DFT, with no zero-point terms. Learned potentials proposed the structures, r²SCAN+rVV10 converged them, and any other method is a single point on those. RPBE has no dispersion term, so can put a state that dispersion binds, as it does a large adsorbed molecule, far too high. This sort missed our check against the temperatures at which chlorosilanes and TiCl₄ begin to etch fluoride powders, which tests only an order. Over 17 cases, the energy of an atom's whole removal from one flat face in r²SCAN+rVV10 put 28 of 38 like pairs (74%) in the measured order, where the mark was 75% and chance gives 50%. Those cases rest on seven slabs, and no other ligand or sort of surface was tested. With two or more ligands on the atom, one search alone can miss a far lower form. "], "members": [{"member": "amorphous Al₂O₃ with 7.2 F per nm²", "note": "[Al with 2 I] + HI → [Al with 3 I] + HF. With 3 I, the Al atom has moved 2.3 Å from its site, and is already partly removed. By DFT, the surface with 3 I on its Al atom and 3 F fewer is metastable by about 0.7 eV. The whole face can rebuild to a lower form. Its own record lists a doubt.", "r²SCAN+rVV10": 1.12, "HSE06-D3(BJ)": 0.85, "rev-vdW-DF2": 1.02, "RPBE": 1.11, "ωB97M-V": 0.97}, {"member": "fluorinated α-Al₂O₃(0001), with 10.2 F per nm²", "note": "[Al with 2 I] + HI → [Al with 3 I] + HF. It starts from a rebuilt surface, 0.97 eV below the prepared one in r²SCAN+rVV10, in which the Al atom has moved 5.5 Å and has 3 F and 3 O as neighbours. With 3 I, 1 of the surface's own F has gone to a new site, and that state's energy includes this, on which the methods can differ much. With 3 I, a ligand is mainly bonded to a neighbouring Al atom. By a learned potential, the surface with 3 I on its Al atom and 3 F fewer is metastable by about 0.4 eV. Its own record lists a doubt.", "r²SCAN+rVV10": 0.92, "HSE06-D3(BJ)": 0.57, "rev-vdW-DF2": 0.84, "RPBE": 0.92, "ωB97M-V": 0.82}, {"member": "fluorinated α-Al₂O₃(0001), with 15.3 F per nm²", "note": "[Al with 2 I] + HI → [Al with 3 I] + HF. With 2 I, 1 of the surface's own O has changed site. That state's energy includes this, on which the methods can differ much. With 2 I, the Al atom has moved 2.8 Å from its site, and is already partly removed. With 3 I, 1 of the surface's own O has changed site. That state's energy includes this, on which the methods can differ much. With 3 I, the Al atom has moved 3.8 Å from its site, and is already partly removed. Its own record lists a doubt.", "r²SCAN+rVV10": 1.35, "HSE06-D3(BJ)": 0.98, "rev-vdW-DF2": 1.21, "RPBE": 1.09, "ωB97M-V": 1.28}], "agreement": {"margin": 0.03, "all methods but RPBE": {"on_each_member's_sign": {"agree": 3, "disagree": 0}, "on_each_pair's_order": {"agree": 3, "disagree": 0}}, "all methods": {"on_each_member's_sign": {"agree": 3, "disagree": 0}, "on_each_pair's_order": {"agree": 2, "disagree": 0, "too_close_to_tell": 1}}, "HSE06-D3(BJ) against r²SCAN+rVV10": {"on_each_member's_sign": {"agree": 3, "disagree": 0}, "on_each_pair's_order": {"agree": 3, "disagree": 0}, "mean_difference": -0.33, "mean_absolute_difference_as_percent_of_the_mean_size": 29.2, "mean_absolute_difference_in_changes_between_members_as_percent_of_their_mean_size": 23.3}, "rev-vdW-DF2 against r²SCAN+rVV10": {"on_each_member's_sign": {"agree": 3, "disagree": 0}, "on_each_pair's_order": {"agree": 3, "disagree": 0}, "mean_difference": -0.107, "mean_absolute_difference_as_percent_of_the_mean_size": 9.4, "mean_absolute_difference_in_changes_between_members_as_percent_of_their_mean_size": 14.0}, "ωB97M-V against r²SCAN+rVV10": {"on_each_member's_sign": {"agree": 3, "disagree": 0}, "on_each_pair's_order": {"agree": 3, "disagree": 0}, "mean_difference": -0.107, "mean_absolute_difference_as_percent_of_the_mean_size": 9.4, "mean_absolute_difference_in_changes_between_members_as_percent_of_their_mean_size": 18.6}, "RPBE against r²SCAN+rVV10": {"on_each_member's_sign": {"agree": 3, "disagree": 0}, "on_each_pair's_order": {"agree": 2, "disagree": 0, "too_close_to_tell": 1}, "mean_difference": -0.09, "mean_absolute_difference_as_percent_of_the_mean_size": 8.0, "mean_absolute_difference_in_changes_between_members_as_percent_of_their_mean_size": 60.5}}}, {"quantity": "the energy for the atom to leave with its ligands, in eV", "methods_and_checks": ["A model of a step in thermal atomic layer etching. Materials and reagents are varied systematically, so this pair needn't be a known or workable etch. Each value is the energy of its equation's right side less the left, so a large positive one is a very unfavourable step. What isn't in square brackets is a gas. Each gas is the one written molecule, though some would condense or form dimers, as those of Al and Ga do strongly. Plane-wave PAW DFT, with no zero-point terms. Learned potentials proposed the structures, r²SCAN+rVV10 converged them, and any other method is a single point on those. RPBE has no dispersion term, so can put a state that dispersion binds, as it does a large adsorbed molecule, far too high. This sort missed our check against the temperatures at which chlorosilanes and TiCl₄ begin to etch fluoride powders, which tests only an order. Over 17 cases, the energy of an atom's whole removal from one flat face in r²SCAN+rVV10 put 28 of 38 like pairs (74%) in the measured order, where the mark was 75% and chance gives 50%. Those cases rest on seven slabs, and no other ligand or sort of surface was tested. With two or more ligands on the atom, one search alone can miss a far lower form. "], "members": [{"member": "amorphous Al₂O₃ with 7.2 F per nm²", "note": "[Al with 3 I] → [vacancy] + AlI₃. With 3 I, the Al atom has moved 2.3 Å from its site, and is already partly removed. By DFT, the surface with 3 I on its Al atom and 3 F fewer is metastable by about 0.7 eV. The whole face can rebuild to a lower form. Its own record lists a doubt.", "r²SCAN+rVV10": 2.25, "HSE06-D3(BJ)": 2.57, "rev-vdW-DF2": 1.9, "ωB97M-V": 2.37}, {"member": "fluorinated α-Al₂O₃(0001), with 10.2 F per nm²", "note": "[Al with 3 I] → [vacancy] + AlI₃. It starts from a rebuilt surface, 0.97 eV below the prepared one in r²SCAN+rVV10, in which the Al atom has moved 5.5 Å and has 3 F and 3 O as neighbours. With 3 I, 1 of the surface's own F has gone to a new site, and that state's energy includes this, on which the methods can differ much. With 3 I, a ligand is mainly bonded to a neighbouring Al atom. By a learned potential, the surface with 3 I on its Al atom and 3 F fewer is metastable by about 0.4 eV. Its own record lists a doubt.", "r²SCAN+rVV10": 3.58, "HSE06-D3(BJ)": 4.03, "rev-vdW-DF2": 3.25, "RPBE": 1.85, "ωB97M-V": 3.63}, {"member": "fluorinated α-Al₂O₃(0001), with 15.3 F per nm²", "note": "[Al with 3 I] → [vacancy] + AlI₃. With 3 I, 1 of the surface's own O has changed site. That state's energy includes this, on which the methods can differ much. With 3 I, the Al atom has moved 3.8 Å from its site, and is already partly removed. Its own record lists a doubt.", "r²SCAN+rVV10": 0.99, "HSE06-D3(BJ)": 1.26, "rev-vdW-DF2": 0.71, "ωB97M-V": 1.1}]}, {"quantity": "the energy of the whole removal from this site, in eV", "methods_and_checks": ["A model of a step in thermal atomic layer etching. Materials and reagents are varied systematically, so this pair needn't be a known or workable etch. Each value is the energy of its equation's right side less the left, so a large positive one is a very unfavourable step. What isn't in square brackets is a gas. Each gas is the one written molecule, though some would condense or form dimers, as those of Al and Ga do strongly. Plane-wave PAW DFT, with no zero-point terms. Learned potentials proposed the structures, r²SCAN+rVV10 converged them, and any other method is a single point on those. RPBE has no dispersion term, so can put a state that dispersion binds, as it does a large adsorbed molecule, far too high. This sort missed our check against the temperatures at which chlorosilanes and TiCl₄ begin to etch fluoride powders, which tests only an order. Over 17 cases, the energy of an atom's whole removal from one flat face in r²SCAN+rVV10 put 28 of 38 like pairs (74%) in the measured order, where the mark was 75% and chance gives 50%. Those cases rest on seven slabs, and no other ligand or sort of surface was tested. With two or more ligands on the atom, one search alone can miss a far lower form. "], "members": [{"member": "amorphous Al₂O₃ with 7.2 F per nm²", "note": "[surface] + 3 HI → [vacancy] + AlI₃ + 3 HF. The whole face can rebuild to a lower form. Its own record lists a doubt.", "r²SCAN+rVV10": 4.28, "HSE06-D3(BJ)": 3.77, "rev-vdW-DF2": 3.77, "RPBE": 2.58, "ωB97M-V": 4.12}, {"member": "fluorinated α-Al₂O₃(0001), with 10.2 F per nm²", "note": "[surface] + 3 HI → [vacancy] + AlI₃ + 3 HF. It starts from a rebuilt surface, 0.97 eV below the prepared one in r²SCAN+rVV10, in which the Al atom has moved 5.5 Å and has 3 F and 3 O as neighbours. Its own record lists a doubt.", "r²SCAN+rVV10": 5.41, "HSE06-D3(BJ)": 4.85, "rev-vdW-DF2": 4.9, "RPBE": 3.69, "ωB97M-V": 5.27}, {"member": "fluorinated α-Al₂O₃(0001), with 15.3 F per nm²", "note": "[surface] + 3 HI → [vacancy] + AlI₃ + 3 HF. Its own record lists a doubt.", "r²SCAN+rVV10": 5.81, "HSE06-D3(BJ)": 5.16, "rev-vdW-DF2": 5.02, "RPBE": 3.27, "ωB97M-V": 5.64}], "agreement": {"margin": 0.03, "all methods but RPBE": {"on_each_member's_sign": {"agree": 3, "disagree": 0}, "on_each_pair's_order": {"agree": 3, "disagree": 0}}, "all methods": {"on_each_member's_sign": {"agree": 3, "disagree": 0}, "on_each_pair's_order": {"agree": 2, "disagree": 1}}, "HSE06-D3(BJ) against r²SCAN+rVV10": {"on_each_member's_sign": {"agree": 3, "disagree": 0}, "on_each_pair's_order": {"agree": 3, "disagree": 0}, "mean_difference": -0.573, "mean_absolute_difference_as_percent_of_the_mean_size": 11.1, "mean_absolute_difference_in_changes_between_members_as_percent_of_their_mean_size": 9.2}, "rev-vdW-DF2 against r²SCAN+rVV10": {"on_each_member's_sign": {"agree": 3, "disagree": 0}, "on_each_pair's_order": {"agree": 3, "disagree": 0}, "mean_difference": -0.603, "mean_absolute_difference_as_percent_of_the_mean_size": 11.7, "mean_absolute_difference_in_changes_between_members_as_percent_of_their_mean_size": 18.3}, "ωB97M-V against r²SCAN+rVV10": {"on_each_member's_sign": {"agree": 3, "disagree": 0}, "on_each_pair's_order": {"agree": 3, "disagree": 0}, "mean_difference": -0.157, "mean_absolute_difference_as_percent_of_the_mean_size": 3.0, "mean_absolute_difference_in_changes_between_members_as_percent_of_their_mean_size": 2.0}, "RPBE against r²SCAN+rVV10": {"on_each_member's_sign": {"agree": 3, "disagree": 0}, "on_each_pair's_order": {"agree": 2, "disagree": 1}, "mean_difference": -1.99, "mean_absolute_difference_as_percent_of_the_mean_size": 38.5, "mean_absolute_difference_in_changes_between_members_as_percent_of_their_mean_size": 54.9}}}, {"quantity": "the energy to take up the last ligand from another reagent, in eV", "methods_and_checks": ["A model of a step in thermal atomic layer etching. Materials and reagents are varied systematically, so this pair needn't be a known or workable etch. Each value is the energy of its equation's right side less the left, so a large positive one is a very unfavourable step. What isn't in square brackets is a gas. Each gas is the one written molecule, though some would condense or form dimers, as those of Al and Ga do strongly. Plane-wave PAW DFT, with no zero-point terms. Learned potentials proposed the structures, r²SCAN+rVV10 converged them, and any other method is a single point on those. RPBE has no dispersion term, so can put a state that dispersion binds, as it does a large adsorbed molecule, far too high. This sort missed our check against the temperatures at which chlorosilanes and TiCl₄ begin to etch fluoride powders, which tests only an order. Over 17 cases, the energy of an atom's whole removal from one flat face in r²SCAN+rVV10 put 28 of 38 like pairs (74%) in the measured order, where the mark was 75% and chance gives 50%. Those cases rest on seven slabs, and no other ligand or sort of surface was tested. With two or more ligands on the atom, one search alone can miss a far lower form. "], "members": [{"member": "amorphous Al₂O₃ with 7.2 F per nm²", "note": "[Al with 2 I] + SiI₄ → [Al with 3 I] + SiFI₃. With 3 I, the Al atom has moved 2.3 Å from its site, and is already partly removed. By DFT, the surface with 3 I on its Al atom and 3 F fewer is metastable by about 0.7 eV. The whole face can rebuild to a lower form. Its own record lists a doubt.", "r²SCAN+rVV10": 0.55, "HSE06-D3(BJ)": 0.47, "rev-vdW-DF2": 0.52, "RPBE": 0.63, "ωB97M-V": 0.4}, {"member": "fluorinated α-Al₂O₃(0001), with 10.2 F per nm²", "note": "[Al with 2 I] + SiI₄ → [Al with 3 I] + SiFI₃. It starts from a rebuilt surface, 0.97 eV below the prepared one in r²SCAN+rVV10, in which the Al atom has moved 5.5 Å and has 3 F and 3 O as neighbours. With 3 I, 1 of the surface's own F has gone to a new site, and that state's energy includes this, on which the methods can differ much. With 3 I, a ligand is mainly bonded to a neighbouring Al atom. By a learned potential, the surface with 3 I on its Al atom and 3 F fewer is metastable by about 0.4 eV. Its own record lists a doubt.", "r²SCAN+rVV10": 0.35, "HSE06-D3(BJ)": 0.19, "rev-vdW-DF2": 0.33, "RPBE": 0.43, "ωB97M-V": 0.24}, {"member": "fluorinated α-Al₂O₃(0001), with 15.3 F per nm²", "note": "[Al with 2 I] + SiI₄ → [Al with 3 I] + SiFI₃. With 2 I, 1 of the surface's own O has changed site. That state's energy includes this, on which the methods can differ much. With 2 I, the Al atom has moved 2.8 Å from its site, and is already partly removed. With 3 I, 1 of the surface's own O has changed site. That state's energy includes this, on which the methods can differ much. With 3 I, the Al atom has moved 3.8 Å from its site, and is already partly removed. Its own record lists a doubt.", "r²SCAN+rVV10": 0.78, "HSE06-D3(BJ)": 0.6, "rev-vdW-DF2": 0.71, "RPBE": 0.6, "ωB97M-V": 0.7}], "agreement": {"margin": 0.03, "all methods but RPBE": {"on_each_member's_sign": {"agree": 3, "disagree": 0}, "on_each_pair's_order": {"agree": 3, "disagree": 0}}, "all methods": {"on_each_member's_sign": {"agree": 3, "disagree": 0}, "on_each_pair's_order": {"agree": 2, "disagree": 0, "too_close_to_tell": 1}}, "HSE06-D3(BJ) against r²SCAN+rVV10": {"on_each_member's_sign": {"agree": 3, "disagree": 0}, "on_each_pair's_order": {"agree": 3, "disagree": 0}, "mean_difference": -0.14, "mean_absolute_difference_as_percent_of_the_mean_size": 25.0, "mean_absolute_difference_in_changes_between_members_as_percent_of_their_mean_size": 23.3}, "rev-vdW-DF2 against r²SCAN+rVV10": {"on_each_member's_sign": {"agree": 3, "disagree": 0}, "on_each_pair's_order": {"agree": 3, "disagree": 0}, "mean_difference": -0.04, "mean_absolute_difference_as_percent_of_the_mean_size": 7.1, "mean_absolute_difference_in_changes_between_members_as_percent_of_their_mean_size": 11.6}, "ωB97M-V against r²SCAN+rVV10": {"on_each_member's_sign": {"agree": 3, "disagree": 0}, "on_each_pair's_order": {"agree": 3, "disagree": 0}, "mean_difference": -0.113, "mean_absolute_difference_as_percent_of_the_mean_size": 20.2, "mean_absolute_difference_in_changes_between_members_as_percent_of_their_mean_size": 16.3}, "RPBE against r²SCAN+rVV10": {"on_each_member's_sign": {"agree": 3, "disagree": 0}, "on_each_pair's_order": {"agree": 2, "disagree": 0, "too_close_to_tell": 1}, "mean_difference": -0.00667, "mean_absolute_difference_as_percent_of_the_mean_size": 20.2, "mean_absolute_difference_in_changes_between_members_as_percent_of_their_mean_size": 60.5}}}, {"quantity": "the energy of the whole removal from this site by that reagent, in eV", "methods_and_checks": ["A model of a step in thermal atomic layer etching. Materials and reagents are varied systematically, so this pair needn't be a known or workable etch. Each value is the energy of its equation's right side less the left, so a large positive one is a very unfavourable step. What isn't in square brackets is a gas. Each gas is the one written molecule, though some would condense or form dimers, as those of Al and Ga do strongly. Plane-wave PAW DFT, with no zero-point terms. Learned potentials proposed the structures, r²SCAN+rVV10 converged them, and any other method is a single point on those. RPBE has no dispersion term, so can put a state that dispersion binds, as it does a large adsorbed molecule, far too high. This sort missed our check against the temperatures at which chlorosilanes and TiCl₄ begin to etch fluoride powders, which tests only an order. Over 17 cases, the energy of an atom's whole removal from one flat face in r²SCAN+rVV10 put 28 of 38 like pairs (74%) in the measured order, where the mark was 75% and chance gives 50%. Those cases rest on seven slabs, and no other ligand or sort of surface was tested. With two or more ligands on the atom, one search alone can miss a far lower form. "], "members": [{"member": "amorphous Al₂O₃ with 7.2 F per nm²", "note": "[surface] + 3 SiI₄ → [vacancy] + AlI₃ + 3 SiFI₃. The whole face can rebuild to a lower form. Its own record lists a doubt.", "r²SCAN+rVV10": 2.56, "HSE06-D3(BJ)": 2.65, "rev-vdW-DF2": 2.27, "RPBE": 1.13, "ωB97M-V": 2.4}, {"member": "fluorinated α-Al₂O₃(0001), with 10.2 F per nm²", "note": "[surface] + 3 SiI₄ → [vacancy] + AlI₃ + 3 SiFI₃. It starts from a rebuilt surface, 0.97 eV below the prepared one in r²SCAN+rVV10, in which the Al atom has moved 5.5 Å and has 3 F and 3 O as neighbours. Its own record lists a doubt.", "r²SCAN+rVV10": 3.7, "HSE06-D3(BJ)": 3.73, "rev-vdW-DF2": 3.4, "RPBE": 2.24, "ωB97M-V": 3.54}, {"member": "fluorinated α-Al₂O₃(0001), with 15.3 F per nm²", "note": "[surface] + 3 SiI₄ → [vacancy] + AlI₃ + 3 SiFI₃. Its own record lists a doubt.", "r²SCAN+rVV10": 4.1, "HSE06-D3(BJ)": 4.04, "rev-vdW-DF2": 3.51, "RPBE": 1.83, "ωB97M-V": 3.91}], "agreement": {"margin": 0.03, "all methods but RPBE": {"on_each_member's_sign": {"agree": 3, "disagree": 0}, "on_each_pair's_order": {"agree": 3, "disagree": 0}}, "all methods": {"on_each_member's_sign": {"agree": 3, "disagree": 0}, "on_each_pair's_order": {"agree": 2, "disagree": 1}}, "HSE06-D3(BJ) against r²SCAN+rVV10": {"on_each_member's_sign": {"agree": 3, "disagree": 0}, "on_each_pair's_order": {"agree": 3, "disagree": 0}, "mean_difference": 0.02, "mean_absolute_difference_as_percent_of_the_mean_size": 1.7, "mean_absolute_difference_in_changes_between_members_as_percent_of_their_mean_size": 9.7}, "rev-vdW-DF2 against r²SCAN+rVV10": {"on_each_member's_sign": {"agree": 3, "disagree": 0}, "on_each_pair's_order": {"agree": 3, "disagree": 0}, "mean_difference": -0.393, "mean_absolute_difference_as_percent_of_the_mean_size": 11.4, "mean_absolute_difference_in_changes_between_members_as_percent_of_their_mean_size": 19.5}, "ωB97M-V against r²SCAN+rVV10": {"on_each_member's_sign": {"agree": 3, "disagree": 0}, "on_each_pair's_order": {"agree": 3, "disagree": 0}, "mean_difference": -0.17, "mean_absolute_difference_as_percent_of_the_mean_size": 4.9, "mean_absolute_difference_in_changes_between_members_as_percent_of_their_mean_size": 1.9}, "RPBE against r²SCAN+rVV10": {"on_each_member's_sign": {"agree": 3, "disagree": 0}, "on_each_pair's_order": {"agree": 2, "disagree": 1}, "mean_difference": -1.72, "mean_absolute_difference_as_percent_of_the_mean_size": 49.8, "mean_absolute_difference_in_changes_between_members_as_percent_of_their_mean_size": 54.5}}}]}